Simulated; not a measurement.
{"material": "amorphous SiO₂/largely crystalline HfO₂ with an oxide layer of 75% Ba and 25% Rb", "family": "dipole layers between amorphous silica and largely crystalline hafnia", "design": {"dopant": "Ba", "codopant": "Rb", "share": 25}, "added_cations_1e14_per_cm2": {"Ba": 5.44, "Rb": 1.81}, "method": "Learned potentials made this structure. NEP89 quenched the two films, and PET-MAD relaxed them, and then, with every mass set to 25 u, melted the middle of the stack at 5000 K, held it at 3200 K for 4.5 ps, cooled it to 1400 K in 9 ps and then to 100 K, and relaxed it. r²SCAN at 500 eV (PAW, Γ point, dipole correction) then relaxed it for up to 12 steps, towards 0.12 eV/Å. Atoms tagged 0 stayed where the potentials put them, and those tagged 2 moved as one body. The undoped stacks' and crystalline oxides' values were calculated beforehand in the DFT code, with the same PAW files. A threshold shift is the vacuum step of a blank, which is the same stack with a layer of HfO₂, less this stack's.", "check_against_measurements": "This method missed its check: for six elements, differences between mean shifts were 0.32 V off, where 0.25 was allowed and predicting no change gives 0.44. That supports a large change's direction, and not its size. The other quantities are unchecked. No measured shift was compared for Ba. No measured shift was compared for Rb.", "limits": "There is no silicon channel, gate metal or fixed charge, and the layer was put at the interface by hand. The potentials have no explicit long-range electrostatics. PET-MAD's energies favour large dipoles more than r²SCAN's do, so it probably exaggerates differences between layers. The slab's free faces can set its gap. The melt's height is fixed by an assumed volume for each oxide, which the added thickness mostly repeats.", "note": "This is one small glass. Its step scatters from glass to glass by 0.6 to 1.2 V, depending on the layer, so only the mean of many is a prediction. A state's shares are as the DFT code divides it among the atoms, and another division would give other shares.", "zero_of_the_shifts": "The blank only adds HfO₂ to HfO₂, which should shift nothing, yet its vacuum step lies 0.26 ± 0.05 V from that of the stack with no layer, for an unknown cause. So the zero of these shifts is unsure by about that much, and those from the blank were mostly more negative than the measured ones.", "threshold_shift_of_all_cells_V": {"mean": -1.419, "standard_error": 0.091, "cells": 123, "mean_from_the_stack_with_no_layer": -1.155}, "r2SCAN": {"vacuum_step_hafnia_less_silica_eV": -1.286, "slab_gap_eV": 3.541, "highest_filled_state_shares": {"Si": 0.0, "O": 0.92, "Hf": 0.05, "Ba": 0.03, "Rb": 0.0}, "lowest_empty_state_shares": {"Si": 0.03, "O": 0.49, "Hf": 0.04, "Ba": 0.31, "Rb": 0.12}, "threshold_shift_V": -0.258, "largest_force_left_eV_per_angstrom": 0.05, "dopants": {"Ba": {"effective_coordination_number": 5.09, "oxygen_bond_angstrom": 2.68, "share_of_its_oxygens_on_Si": 0.26, "share_of_its_oxygens_on_Hf": 0.7}, "Rb": {"effective_coordination_number": 5.74, "oxygen_bond_angstrom": 2.899, "share_of_its_oxygens_on_Si": 0.69, "share_of_its_oxygens_on_Hf": 0.23}}, "Si_O_Si_bridges": 47, "oxygens_on_one_Si": 3, "O_O_bonds": 0}, "structure_from_the_learned_potentials": {"cell_angstrom": [10.5, 10.5, 30.0], "elements": "Si O Si Si Si O O O O Si O O Si O O O O O Si O O Si O O Si Si O Si O Si O O O O Si O O Si O Si O O O Si Si O Si Si Si O Si O O O Si O O O O O O O O Si O O O O O Si O O Hf O Hf O O O O O O Hf O O O Hf Hf O Hf O O Hf Hf Hf O O Hf O Hf O O Hf Hf Hf O Hf O O O Hf O O Hf Hf Hf O O O O O O Hf O O Hf O O O O O O O O O O Hf O O Hf Hf O O O O O Ba O O Rb O Ba Rb Ba Ba O Ba O Ba O", "tags": "000010011100010000011100110110011101101110000110110000111001101111001000221212122212212122222111211121122122221122122121122111222221111112111111111111111111111", "positions_angstrom": [[8.664, 9.329, 6.481], [10.185, 8.838, 6.42], [7.684, 6.596, 6.334], [7.259, 2.282, 8.76], [9.171, 7.613, 11.365], [2.057, 10.131, 6.402], [5.978, 1.662, 7.967], [2.062, 6.033, 11.609], [5.463, 0.722, 12.504], [2.853, 2.337, 9.497], [9.453, 3.037, 5.488], [3.985, 9.291, 7.878], [4.941, 5.082, 6.508], [9.999, 0.069, 9.379], [10.035, 4.465, 7.737], [1.264, 8.725, 8.466], [8.048, 9.364, 8.002], [1.68, 3.224, 8.534], [7.469, 8.053, 8.801], [3.19, 10.014, 12.696], [3.608, 7.389, 9.94], [1.653, 10.429, 12.425], [6.226, 5.941, 5.991], [8.746, 0.332, 5.871], [5.193, 4.359, 9.406], [3.681, 6.421, 11.266], [8.416, 2.32, 7.645], [9.281, 1.019, 10.476], [4.234, 3.132, 9.312], [5.539, 1.998, 6.421], [4.389, 0.881, 6.15], [9.759, 6.232, 12.012], [10.408, 8.164, 10.526], [7.804, 1.43, 10.008], [3.386, 0.126, 7.192], [2.185, 3.202, 10.878], [0.218, 5.047, 10.036], [2.026, 5.938, 6.355], [9.106, 0.293, 11.891], [4.319, 0.15, 11.548], [6.718, 3.717, 9.429], [6.88, 1.986, 5.498], [7.811, 8.13, 5.733], [4.512, 8.522, 9.179], [0.859, 4.606, 8.651], [10.165, 2.331, 10.827], [0.946, 2.726, 11.745], [1.22, 8.806, 6.845], [0.578, 5.403, 11.528], [4.732, 5.186, 10.756], [9.922, 4.499, 6.108], [8.8, 5.603, 5.712], [1.813, 5.718, 7.956], [5.887, 7.891, 8.66], [9.345, 9.845, 13.188], [0.537, 4.103, 12.565], [3.52, 1.325, 10.824], [4.932, 5.23, 8.111], [3.539, 5.602, 5.889], [1.492, 10.109, 10.843], [1.35, 1.519, 12.744], [0.9, 5.006, 5.592], [4.826, 9.531, 10.459], [0.571, 9.398, 9.738], [7.893, 7.781, 10.363], [8.762, 8.392, 12.715], [4.967, 3.49, 6.197], [1.839, 7.519, 6.102], [0.506, 9.676, 13.316], [8.409, 1.913, 6.074], [7.998, 6.759, 7.949], [3.024, 1.074, 8.435], [6.344, 5.274, 22.986], [7.455, 3.524, 22.696], [4.889, 0.044, 20.243], [10.177, 0.022, 22.498], [8.216, 1.867, 17.242], [7.786, 1.775, 24.51], [0.671, 5.037, 16.727], [4.977, 1.771, 24.462], [10.176, 3.517, 22.494], [3.679, 0.021, 24.085], [0.346, 7.72, 15.688], [2.207, 0.02, 22.693], [7.457, 0.026, 22.697], [9.75, 6.682, 16.86], [1.092, 1.771, 22.975], [5.663, 5.261, 20.753], [1.094, 8.771, 22.978], [2.535, 8.772, 24.508], [2.534, 1.774, 24.501], [8.931, 3.521, 24.083], [1.094, 5.27, 22.976], [10.182, 3.392, 20.367], [6.231, 1.789, 20.856], [3.753, 0.57, 18.348], [6.344, 8.775, 22.984], [5.697, 7.432, 18.602], [10.332, 7.028, 20.378], [8.763, 3.726, 19.062], [4.928, 0.024, 22.502], [4.75, 7.152, 20.343], [2.147, 5.209, 18.245], [8.931, 0.024, 24.085], [7.788, 5.272, 24.512], [2.389, 1.81, 19.147], [10.229, 1.772, 24.455], [4.978, 5.273, 24.461], [2.206, 7.021, 22.694], [6.341, 1.774, 22.986], [9.023, 1.697, 20.591], [0.847, 3.276, 18.634], [3.68, 7.02, 24.086], [3.677, 3.521, 24.085], [10.325, 0.093, 20.325], [10.174, 7.02, 22.494], [4.978, 8.771, 24.458], [3.26, 5.92, 16.834], [2.534, 5.271, 24.507], [6.224, 8.799, 20.843], [3.694, 1.73, 20.656], [8.934, 7.022, 24.086], [7.788, 8.778, 24.512], [1.034, 1.814, 20.832], [4.965, 3.404, 20.292], [3.058, 6.417, 19.59], [4.926, 7.022, 22.502], [10.229, 5.269, 24.451], [4.926, 3.522, 22.503], [2.206, 3.523, 22.69], [10.23, 8.767, 24.454], [1.039, 0.294, 18.723], [0.529, 6.863, 18.495], [3.708, 8.962, 20.272], [3.394, 3.676, 18.92], [7.37, 8.572, 18.959], [0.607, 5.199, 20.802], [7.456, 7.025, 22.702], [7.599, 1.767, 19.134], [9.769, 3.486, 17.083], [8.497, 7.21, 19.924], [0.69, 8.781, 20.817], [6.042, 3.027, 18.634], [8.622, 5.033, 16.341], [8.872, 10.046, 19.137], [4.673, 3.136, 12.749], [4.179, 6.793, 12.715], [5.5, 3.29, 15.073], [8.547, 2.782, 13.847], [8.53, 10.382, 14.413], [9.911, 10.392, 16.517], [6.089, 8.581, 13.319], [5.968, 5.093, 16.96], [2.577, 8.677, 18.08], [6.38, 0.024, 18.787], [5.722, 1.271, 16.301], [10.464, 2.291, 15.8], [2.055, 6.194, 14.636], [8.251, 8.004, 17.216]]}, "structure_after_r2SCAN": {"cell_angstrom": [10.5, 10.5, 30.0], "elements": "Si O Si Si Si O O O O Si O O Si O O O O O Si O O Si O O Si Si O Si O Si O O O O Si O O Si O Si O O O Si Si O Si Si Si O Si O O O Si O O O O O O O O Si O O O O O Si O O Hf O Hf O O O O O O Hf O O O Hf Hf O Hf O O Hf Hf Hf O O Hf O Hf O O Hf Hf Hf O Hf O O O Hf O O Hf Hf Hf O O O O O O Hf O O Hf O O O O O O O O O O Hf O O Hf Hf O O O O O Ba O O Rb O Ba Rb Ba Ba O Ba O Ba O", "tags": "000010011100010000011100110110011101101110000110110000111001101111001000221212122212212122222111211121122122221122122121122111222221111112111111111111111111111", "positions_angstrom": [[8.664, 9.329, 6.481], [10.185, 8.838, 6.42], [7.684, 6.596, 6.334], [7.259, 2.282, 8.76], [9.196, 7.645, 11.376], [2.057, 10.131, 6.402], [5.978, 1.662, 7.967], [2.132, 6.056, 11.636], [5.574, 0.614, 12.466], [2.886, 2.346, 9.486], [9.453, 3.037, 5.488], [3.985, 9.291, 7.878], [4.941, 5.082, 6.508], [9.991, 0.078, 9.411], [10.035, 4.465, 7.737], [1.264, 8.725, 8.466], [8.048, 9.364, 8.002], [1.68, 3.224, 8.534], [7.469, 8.053, 8.801], [3.229, 10.038, 12.669], [3.61, 7.37, 9.905], [1.696, 10.45, 12.388], [6.226, 5.941, 5.991], [8.746, 0.332, 5.871], [5.2, 4.349, 9.39], [3.734, 6.416, 11.23], [8.416, 2.32, 7.645], [9.294, 1.052, 10.505], [4.25, 3.128, 9.224], [5.539, 1.998, 6.421], [4.389, 0.881, 6.15], [9.793, 6.267, 12.014], [10.443, 8.209, 10.563], [7.812, 1.452, 10.022], [3.386, 0.126, 7.192], [2.24, 3.202, 10.844], [0.274, 5.094, 10.046], [2.026, 5.938, 6.355], [9.112, 0.36, 11.941], [4.365, 0.148, 11.532], [6.728, 3.715, 9.432], [6.88, 1.986, 5.498], [7.811, 8.13, 5.733], [4.512, 8.522, 9.179], [0.859, 4.606, 8.651], [10.194, 2.365, 10.811], [1.001, 2.75, 11.71], [1.22, 8.806, 6.845], [0.63, 5.453, 11.545], [4.743, 5.158, 10.739], [9.922, 4.499, 6.108], [8.8, 5.603, 5.712], [1.813, 5.718, 7.956], [5.887, 7.891, 8.66], [9.397, 9.882, 13.207], [0.615, 4.126, 12.536], [3.631, 1.36, 10.81], [4.932, 5.23, 8.111], [3.539, 5.602, 5.889], [1.552, 10.143, 10.8], [1.358, 1.525, 12.694], [0.9, 5.006, 5.592], [4.83, 9.514, 10.446], [0.59, 9.423, 9.738], [7.924, 7.788, 10.359], [8.778, 8.447, 12.719], [4.967, 3.49, 6.197], [1.839, 7.519, 6.102], [0.553, 9.688, 13.283], [8.409, 1.913, 6.074], [7.998, 6.759, 7.949], [3.024, 1.074, 8.435], [7.344, 5.124, 22.841], [8.456, 3.374, 22.551], [5.848, -0.104, 20.108], [11.177, -0.128, 22.353], [9.152, 1.742, 17.126], [8.787, 1.625, 24.365], [1.542, 4.905, 16.703], [5.978, 1.621, 24.317], [11.176, 3.367, 22.349], [4.68, -0.129, 23.94], [1.17, 7.531, 15.555], [3.208, -0.13, 22.548], [8.458, -0.124, 22.552], [10.627, 6.546, 16.805], [2.093, 1.621, 22.83], [6.643, 5.11, 20.588], [2.094, 8.621, 22.833], [3.536, 8.622, 24.363], [3.535, 1.624, 24.356], [9.932, 3.371, 23.938], [2.094, 5.12, 22.831], [11.17, 3.239, 20.232], [7.216, 1.64, 20.713], [4.707, 0.417, 18.198], [7.345, 8.625, 22.839], [6.648, 7.308, 18.448], [11.312, 6.889, 20.244], [9.722, 3.58, 18.966], [5.928, -0.126, 22.357], [5.73, 7.003, 20.207], [3.072, 5.072, 18.156], [9.932, -0.126, 23.94], [8.789, 5.122, 24.367], [3.356, 1.659, 18.997], [11.23, 1.622, 24.31], [5.979, 5.123, 24.316], [3.206, 6.871, 22.549], [7.342, 1.624, 22.84], [10.019, 1.551, 20.471], [1.805, 3.101, 18.493], [4.681, 6.87, 23.941], [4.678, 3.371, 23.94], [11.3, -0.056, 20.166], [11.175, 6.87, 22.349], [5.978, 8.621, 24.313], [4.137, 5.78, 16.714], [3.535, 5.121, 24.362], [7.212, 8.65, 20.698], [4.666, 1.576, 20.51], [9.934, 6.872, 23.941], [8.788, 8.628, 24.367], [2.027, 1.65, 20.685], [5.935, 3.252, 20.145], [4.044, 6.279, 19.459], [5.927, 6.872, 22.356], [11.23, 5.119, 24.306], [5.927, 3.372, 22.358], [3.207, 3.373, 22.545], [11.23, 8.617, 24.309], [1.97, 0.158, 18.543], [1.518, 6.779, 18.368], [4.689, 8.813, 20.145], [4.351, 3.538, 18.792], [8.322, 8.451, 18.824], [1.611, 5.053, 20.629], [8.456, 6.875, 22.556], [8.579, 1.592, 19.032], [10.684, 3.334, 16.981], [9.492, 7.085, 19.742], [1.668, 8.641, 20.663], [6.998, 2.861, 18.499], [9.512, 4.894, 16.25], [9.793, 9.96, 19.004], [5.316, 3.061, 12.717], [4.334, 6.822, 12.635], [6.31, 3.226, 14.925], [9.053, 2.859, 14.035], [8.725, 10.4, 14.532], [10.737, 10.252, 16.286], [6.121, 8.607, 13.392], [6.832, 4.98, 16.887], [3.542, 8.52, 17.941], [7.316, -0.123, 18.634], [6.629, 1.137, 16.233], [11.376, 2.178, 15.66], [2.731, 5.853, 14.557], [9.173, 7.922, 17.075]]}, "run_times": ["melt and quench of 2 cells with the learned potential PET-MAD, 64 runs (159 atoms): 1,761 to 6,635 s each on 4 vCPUs (AMD EPYC, Intel Xeon).", "r²SCAN relaxation, 123 runs (159 atoms): 126 to 4,817 s each on 16 vCPUs (AMD EPYC, Intel Xeon).", "HSE06 single point, 4 runs (159 atoms): 655 to 1,001 s each on 16 vCPUs (Intel Xeon)."]}